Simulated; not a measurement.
{"material": "amorphous Zr₆₆.₇Fe₃₃.₃", "nominal_atomic_percent": {"Fe": 33.3, "Zr": 66.7}, "how_its_cells_were_made": "The learned potential PET-OMat-S 1.0 cooled 6 melts of about 99 atoms (starting temperature 1600 to 1900 K) at 13 to 15 K/ps, with its pressure corrected to DFT's, to 45% of their starting temperature, and then to 300 K in a few ps. VASP, in r²SCAN at one k-point, with collinear spin from a ferromagnetic start, then relaxed each glass's atoms and volume at 0 K. So fast a quench leaves more disorder than a real glass has, and the composition may really crystallise or unmix.", "cell": "Number 2 of 6. One cell's values scatter about the glass's.", "atoms_in_the_cell": {"Fe": 33, "Zr": 66}, "structure": {"method": "A learned potential's quench, relaxed in r²SCAN by VASP.", "cubic_cell_side_angstrom": 12.404, "positions_angstrom": {"Fe": [[8.43, 10.61, 10.39], [6.42, 2.84, 7.58], [3.15, 2.1, 0.91], [1.64, 2.3, 8.0], [7.09, 9.75, 1.58], [12.01, 1.63, 11.4], [7.11, 1.93, 11.85], [9.96, 6.33, 7.5], [4.86, 10.47, 2.08], [4.73, 11.54, 7.55], [12.19, 11.03, 2.66], [8.94, 9.27, 12.36], [9.5, 5.6, 2.04], [12.2, 3.79, 4.43], [4.65, 9.38, 6.67], [11.78, 8.41, 11.02], [9.97, 3.26, 4.98], [2.15, 0.17, 7.18], [0.83, 4.31, 11.51], [7.34, 2.9, 9.74], [1.85, 7.36, 2.44], [11.04, 1.1, 0.95], [5.52, 5.19, 1.19], [10.43, 4.06, 7.13], [3.76, 3.22, 3.31], [12.12, 10.93, 7.14], [0.63, 6.62, 5.15], [7.81, 6.7, 4.29], [10.62, 3.57, 2.66], [12.25, 9.63, 9.17], [7.61, 7.01, 8.18], [1.61, 7.97, 9.4], [8.21, 10.51, 4.12]], "Zr": [[2.52, 6.86, 7.19], [6.16, 9.05, 4.05], [8.71, 1.12, 4.58], [4.56, 6.27, 11.42], [3.02, 0.59, 2.84], [4.3, 8.24, 9.2], [1.08, 11.52, 4.91], [0.55, 4.64, 6.84], [9.75, 11.5, 8.32], [11.91, 8.18, 6.95], [3.05, 4.67, 0.95], [5.78, 5.13, 8.87], [9.99, 6.8, 12.19], [11.65, 1.13, 3.52], [6.7, 0.37, 9.44], [5.35, 9.69, 11.71], [11.83, 3.1, 9.33], [10.4, 10.94, 5.13], [10.76, 3.88, 12.27], [5.19, 5.66, 3.7], [0.06, 8.71, 3.99], [9.01, 4.93, 9.46], [11.74, 1.39, 6.57], [7.7, 4.84, 6.37], [4.17, 7.77, 1.55], [5.65, 2.63, 1.68], [9.44, 8.36, 2.95], [7.82, 4.23, 3.32], [2.14, 1.99, 10.91], [2.29, 10.03, 2.07], [7.23, 7.53, 10.84], [6.5, 12.19, 3.0], [2.09, 2.19, 5.23], [7.56, 4.5, 12.23], [4.03, 4.32, 6.4], [9.67, 11.32, 2.0], [12.13, 5.94, 2.17], [8.64, 8.47, 6.19], [7.15, 7.09, 1.51], [7.43, 11.84, 12.4], [4.09, 11.52, 5.1], [2.16, 5.13, 3.96], [3.16, 8.32, 4.59], [9.71, 8.44, 9.37], [0.79, 2.88, 1.68], [8.78, 1.96, 1.58], [5.63, 7.15, 6.44], [2.19, 9.92, 7.52], [1.97, 9.85, 11.17], [11.93, 9.07, 1.02], [4.92, 3.0, 11.04], [5.63, 2.07, 5.07], [10.85, 11.02, 11.32], [6.77, 9.72, 8.59], [10.42, 5.92, 4.83], [0.94, 12.31, 0.54], [0.43, 12.35, 9.29], [1.46, 6.96, 12.03], [4.17, 1.83, 8.03], [7.05, 11.7, 6.26], [2.53, 4.75, 9.46], [12.04, 6.23, 9.53], [3.76, 11.66, 9.72], [9.46, 1.33, 10.74], [8.85, 2.06, 7.57], [4.31, 0.1, 0.13]]}}, "density": {"method": "The volume that VASP's r²SCAN gave after the learned potential's quench.", "known_error": "Against 31 measured amorphous metals it was 3% high on average, and its root-mean-square error in a change was 9%.", "g_per_cm3": 6.84}}